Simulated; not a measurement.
{"formula": "Bi(SO3)F", "space_group": "P2_1/m", "property": "phonon spectrum", "method": {"name": "harmonic phonons by finite displacements in r²SCAN", "program": "Our DFT code for the forces and phonopy 4.13 for the dynamical matrices, with our own scripts for the force constants, their interpolation and the sums", "known_error": "In our tests of r²SCAN, 11 of 136 crystals with a measured structure had an imaginary mode, and in 7 crystals whose lowest mode was at 20i to 73i cm⁻¹, VASP's lay within 9 cm⁻¹ of it. Those tests had phonopy's usual interpolation, and not this one, which hasn't been tested against measurement. It's least sure for the softest sound waves, which it can make too stiff or too soft, above all in layers, chains or molecules."}, "notes": ["The force constants are from frozen waves at 10 distinct wavevectors, on a superlattice that is at least 15 Å across.", "The LO–TO splitting is from Born charges and ε∞ found by perturbation theory in our DFT code with r²SCAN.", "The optical frequencies at Γ are without the shift of the longitudinal modes.", "The zone's boundary is listed only where a wave doubles the cell.", "A negative frequency is an imaginary one.", "Wavevectors q are in the reciprocal axes of the conventional cell.", "The vibrations are calculated without spin–orbit coupling, which can shift them with such heavy atoms.", "The remaining notes are on the crystal's structure and ground state.", "With spin–orbit coupling a gap in r²SCAN is usually too narrow, so it needn't be nearer the real one than the gap without."], "caution": "Some of these results are doubtful; see the notes after them.", "values": {"has_imaginary_modes": true, "most_imaginary_frequency_cm-1": -42, "most_imaginary_at": "q = (1/2, 0, 1/2)", "highest_frequency_cm-1": 1038, "optical_frequencies_at_gamma_cm-1": [35, 43, 49, 56, 73, 91, 107, 108, 113, 129, 130, 133, 138, 144, 155, 188, 195, 212, 235, 267, 268, 408, 432, 533, 540, 616, 620, 771, 789, 885, 897, 956, 965], "highest_longitudinal_frequency_at_gamma_cm-1": 1038, "frequencies_at_zone_boundary_cm-1": {"q = (1/2, 0, 1/2)": [-42, 56, 56, 61, 63, 72, 86, 90, 100, 127, 129, 131, 143, 158, 159, 162, 174, 189, 194, 239, 247, 249, 412, 429, 463, 466, 502, 527, 636, 637, 773, 780, 875, 948, 964, 987], "q = (1/2, 0, 0)": [-28, 20, 22, 52, 66, 80, 82, 94, 96, 114, 115, 116, 134, 138, 138, 157, 172, 179, 188, 211, 227, 235, 410, 433, 458, 482, 533, 541, 623, 630, 769, 784, 881, 884, 968, 968], "q = (0, 0, 1/2)": [-25, 25, 27, 61, 67, 70, 70, 73, 81, 99, 100, 115, 127, 150, 160, 160, 161, 169, 198, 244, 247, 263, 265, 273, 410, 428, 504, 536, 626, 632, 776, 784, 892, 957, 965, 1035], "q = (0, 1/2, 0)": [13, 13, 38, 38, 59, 59, 72, 72, 104, 104, 127, 127, 137, 137, 146, 146, 171, 171, 204, 204, 257, 257, 272, 272, 425, 425, 536, 536, 619, 619, 852, 852, 911, 911, 955, 955], "q = (0, 1/2, 1/2)": [22, 22, 36, 36, 55, 55, 70, 70, 100, 100, 138, 138, 140, 140, 165, 165, 192, 192, 228, 228, 262, 262, 274, 274, 425, 425, 512, 512, 627, 627, 828, 828, 928, 928, 976, 976], "q = (1/2, 1/2, 1/2)": [24, 24, 61, 61, 73, 73, 106, 106, 121, 121, 138, 138, 148, 148, 176, 176, 194, 194, 229, 229, 258, 258, 425, 425, 464, 464, 509, 509, 635, 635, 824, 824, 897, 897, 972, 972], "q = (1/2, 1/2, 0)": [46, 46, 53, 53, 79, 79, 93, 93, 115, 115, 126, 126, 150, 150, 153, 153, 175, 175, 219, 219, 250, 250, 426, 426, 462, 462, 537, 537, 627, 627, 845, 845, 865, 865, 962, 962]}, "dispersion_cm-1": {"(ζ, 0, 0)": {"ζ = 0": [0, 0, 0, 35, 43, 49, 56, 73, 91, 107, 109, 113, 129, 132, 133, 138, 150, 155, 188, 196, 212, 235, 267, 408, 421, 432, 533, 542, 616, 628, 771, 789, 885, 899, 965, 968], "ζ = 1/4*": [-18, 11, 21, 51, 58, 63, 81, 84, 97, 102, 116, 119, 130, 140, 140, 148, 161, 168, 191, 205, 219, 237, 392, 409, 433, 468, 532, 540, 619, 629, 776, 789, 883, 893, 965, 969], "ζ = 1/2": [-28, 20, 22, 52, 66, 80, 82, 94, 96, 114, 115, 116, 134, 138, 138, 157, 172, 179, 188, 211, 227, 235, 410, 433, 458, 482, 533, 541, 623, 630, 769, 784, 881, 884, 968, 968]}, "(0, ζ, 0)": {"ζ = 0": [0, 0, 0, 35, 43, 49, 56, 73, 91, 107, 108, 124, 129, 130, 138, 144, 155, 179, 195, 212, 235, 267, 268, 277, 408, 432, 533, 540, 616, 620, 789, 885, 897, 920, 956, 965], "ζ = 1/4*": [-7, 22, 27, 41, 52, 58, 67, 72, 93, 103, 121, 126, 134, 135, 138, 153, 154, 178, 197, 210, 246, 266, 269, 275, 414, 431, 534, 539, 618, 619, 809, 878, 901, 919, 955, 960], "ζ = 1/2": [13, 13, 38, 38, 59, 59, 72, 72, 104, 104, 127, 127, 137, 137, 146, 146, 171, 171, 204, 204, 257, 257, 272, 272, 425, 425, 536, 536, 619, 619, 852, 852, 911, 911, 955, 955]}, "(0, 0, ζ)": {"ζ = 0": [0, 0, 0, 35, 43, 49, 56, 73, 91, 107, 109, 113, 129, 130, 133, 138, 155, 184, 188, 212, 235, 258, 267, 299, 408, 432, 533, 545, 616, 635, 771, 789, 885, 950, 965, 1034], "ζ = 1/4*": [-16, 11, 32, 41, 58, 65, 65, 72, 89, 93, 98, 118, 127, 143, 146, 152, 166, 176, 189, 225, 242, 259, 270, 290, 409, 430, 519, 539, 622, 633, 774, 787, 890, 953, 965, 1035], "ζ = 1/2": [-25, 25, 27, 61, 67, 70, 70, 73, 81, 99, 100, 115, 127, 150, 160, 160, 161, 169, 198, 244, 247, 263, 265, 273, 410, 428, 504, 536, 626, 632, 776, 784, 892, 957, 965, 1035]}}, "density_of_states": {"bin_width_cm-1": 100, "percent_of_modes": [23, 27, 11, 2, 9, 6, 6, 2, 6, 8, 0], "percent_imaginary": 1.3}, "mean_frequency_cm-1": null, "zero_point_energy_meV_per_atom": null, "vibrational_entropy_J_per_K_mol_atoms": null, "isochoric_heat_capacity_J_per_K_mol_atoms": null}, "structure": {"cell": {"a": 4.555, "b": 7.05, "c": 6.488, "beta": 89.46}, "sites": [["Bi", "2e", 0.0908, 0.25, 0.1566], ["S", "2e", 0.8598, 0.25, 0.6674], ["O", "2e", 0.1033, 0.25, 0.5039], ["O", "4f", 0.0569, 0.5838, 0.1866], ["F", "2e", 0.6208, 0.25, 0.1953]], "relaxed_in": "r²SCAN", "starting_structure": "a calculated one, made by putting other elements into a structure from the Materials Project or the Crystallography Open Database and relaxing it with the learned potential PET-OMat"}, "ground_state": {"method": "r²SCAN", "program": "our DFT code", "energy_above_hull_meV_per_atom": 105, "magnetic_order": "none"}, "notes_on_the_results": {"notes": ["For the interpolation, each force constant, apart from the dipoles' part, which is summed by Ewald's method, is shared among its pair's periodic images, with weights that fall as the seventh power of their distance, and the shares are then adjusted to meet Born and Huang's conditions of rotational invariance and zero stress. That leaves the modes at the superlattice's own wavevectors as they were calculated.", "There are imaginary modes at 5 of the 10 wavevectors that were calculated. The lowest calculated mode is 42i cm⁻¹ at q = (1/2, 0, 1/2). It has 50% of its kinetic energy on O and 31% on F. So the crystal would distort at 0 K, unless zero-point motion prevents it. Heat can make such a structure stable, which harmonic phonons can't show.", "The sums over the modes don't count as values, since they need every mode to be real. With every imaginary mode, which is 1.3% of all, taken as a real one of the same size, the sums over the zone give a mean frequency of 336 cm⁻¹, a zero-point energy of 62.5 meV per atom, and at 298 K an entropy of 28.2 and a heat capacity of 19.3 J/(K·mol of atoms). The lowest gap in the spectrum runs from 483 to 502 cm⁻¹.", "The dispersion's lines are in the reciprocal axes of the conventional cell, and run from Γ up to the wave that doubles the primitive cell. A point with * is interpolated, which is least sure for the lowest branches, and can make a real mode imaginary, or an imaginary one real. At ζ = 0 the longitudinal modes have their shift for that direction.", "The remaining notes are on the crystal's structure and ground state.", "Without spin–orbit coupling, a wide gap in r²SCAN of an oxide of Bi is typically within about 10% of the measured edge of absorption."]}, "run_times": {"this_property": ["Our DFT code, r²SCAN single point, 23 runs (12 atoms, 64 k-points): 12 to 19 s each on 4 vCPUs (AMD EPYC), summing to 6.2 min.", "Our DFT code, r²SCAN single point, 105 runs: from 6 s (24 atoms, 32 k-points) to 39 s (48 atoms, 16 k-points) on 16 vCPUs (AMD EPYC), summing to 29 min.", "Our DFT code, r²SCAN DFPT permittivity and Born charges with their ground state (12 atoms, 48 k-points, further k-points of its own for the field's response): 61 s on 4 vCPUs (Intel Xeon 6975P-C).", "phonopy, phonon spectrum and thermal properties from given force constants (12 atoms): 3 s on 4 vCPUs (AMD EPYC).", "phonopy, phonon spectrum and thermal properties from given force constants (12 atoms): 23 s on 1 vCPU (Intel Xeon).", "phonopy, phonon density of states from given force constants (12 atoms): 6 s on 1 vCPU (Intel Xeon).", "phonopy, phonon dispersion from given force constants (12 atoms): 1 s on 1 vCPU (Intel Xeon).", "Together these used 8.2 vCPU-hours."]}}